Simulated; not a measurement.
{"formula": "CuScZrSe4", "space_group": "Imma", "property": "lattice thermal conductivity", "of": {"temperature_K": 300}, "method": {"name": "the phonons' Boltzmann equation with three-phonon, four-phonon and isotope scattering but none by electrons, and wave-like tunnelling between branches, on forces from r²SCAN", "program": "The DFT code, phono3py 4.13 and FourPhonon 1.3, with our own scripts for the force constants", "known_error": "In our test of r²SCAN near 300 K on 44 crystals that are bonded in three dimensions, it lay typically 13% above single crystals' measured values and 50% above polycrystals', and one in ten was off by a factor of 2. None of those was a metal or a magnet, or held hydrogen."}, "notes": ["The crystal is taken as perfectly ordered, and any mixing of its elements on one kind of site, as in a solid solution, would usually lower the conductivity, and greatly if their masses differ widely.", "The conductivity is a mean over directions, for the perfect lattice as it is at 0 K, whether or not that survives to this temperature.", "The force constants were fitted to the forces in 100 randomly displaced supercells, without the long-range forces of Born charges, which need a gap.", "In r²SCAN the crystal has no gap, or one of under 0.1 eV. Heat that electrons carry, which is most of a good metal's, is left out, and so is their scattering of phonons. In our test, InAs, InSb and black phosphorus, whose calculated gaps are under 0.1 eV, came within 13% of their measured conductivities. Cu, TiC and θ-TaN came within 15% of the lattice's part in published calculations that have that scattering, but W was 4 times as high. Al was about 2 to 3.5 times as high as published even without it. TiN, HfN, TaC and NbC, which were checked for their high values, were 4 to 9 times as high as published lattice parts.", "The strongest bonds set the cubic forces' share, which says little of a loosely held atom.", "The carriers' medians are weighted by the heat that each mode carries, and that of the free path needn't be the product of the other two. These medians follow whichever modes still carry the heat, so more scattering can raise them.", "Branches are counted from the lowest at each wavevector.", "The phonons' mesh has 490 wavevectors, and a listed mode's share of the heat is that of all its equivalent wavevectors together. The modes nearest Γ also stand for the longer waves that the mesh misses, so their shares, and those of the lowest frequencies, depend on the mesh.", "Tunnelling between branches is in the conductivity, and is left out of the shares of the heat and of the medians.", "An element's sites are numbered in the order in which the structure lists them.", "The heat capacity and the diffusivity too are the vibrations' alone.", "The supercells' electrons are smeared by 0.2 eV, which weakens any anomaly that comes from the Fermi surface.", "Wavevectors q are in the reciprocal axes of the conventional cell.", "The remaining notes are on the crystal's structure and ground state.", "r²SCAN puts Cu's and Ag's filled d levels too high, so such a compound's gap is typically 0.6 to 1.1 eV too narrow, and can close."], "values": {"conductivity_W_per_m_K": 3.8, "conductivity_by_axis_W_per_m_K": {"a": 4.1, "b": 3.8, "c": 3.6}, "isotopically_pure_conductivity_W_per_m_K": 3.9, "conductivity_in_100_nm_grains_W_per_m_K": 2.2, "conductivity_by_axis_within_one_100_nm_grain_W_per_m_K": {"a": 2.4, "b": 2.2, "c": 2.0}, "frequency_below_which_heat_is_carried_in_100_nm_grains_cm-1": {"50%": 46, "90%": 141}, "percent_of_heat_by_the_lowest_three_branches_in_100_nm_grains": 73, "lattice_thermal_diffusivity_mm2_per_s": 2.3, "isochoric_heat_capacity_MJ_per_m3_K": 1.69, "heat_carriers": {"median_free_path_nm": 70, "median_speed_km_per_s": 2.2, "median_lifetime_ps": 26, "percent_of_heat_capacity_that_carries_half_the_heat": 0.54}, "frequency_below_which_heat_is_carried_cm-1": {"50%": 35, "90%": 98}, "percent_of_heat_by_frequency_cm-1": {"0 to 20": 21, "20 to 40": 37, "40 to 60": 24, "60 to 80": 6, "80 to 100": 2, "100 to 120": 3, "120 to 140": 1, "140 to 160": 1, "over 160": 4}, "percent_of_heat_by_branch": {"1": 26, "2": 37, "3": 22, "4": 1, "5": 1, "6": 2, "7 to 42": 12}, "modes_that_carry_the_most_heat": [{"branch": 2, "at": "q = (0, 0, 1/5)", "equivalent_wavevectors": 2, "frequency_cm-1": 15, "speed_km_per_s": 2.5, "lifetime_ps": 230, "percent_of_heat": 3.7}, {"branch": 2, "at": "q = (0, 1/7, 0)", "equivalent_wavevectors": 2, "frequency_cm-1": 16, "speed_km_per_s": 2.5, "lifetime_ps": 190, "percent_of_heat": 3.2}, {"branch": 2, "at": "q = (1/7, 0, 0)", "equivalent_wavevectors": 2, "frequency_cm-1": 16, "speed_km_per_s": 2.5, "lifetime_ps": 180, "percent_of_heat": 3.1}, {"branch": 3, "at": "q = (1/7, 0, 0)", "equivalent_wavevectors": 2, "frequency_cm-1": 29, "speed_km_per_s": 4.6, "lifetime_ps": 52, "percent_of_heat": 3.0}, {"branch": 2, "at": "q = (1/7, 1/7, 1/5)", "equivalent_wavevectors": 8, "frequency_cm-1": 27, "speed_km_per_s": 2.4, "lifetime_ps": 63, "percent_of_heat": 3.0}, {"branch": 1, "at": "q = (1/7, 1/7, 0)", "equivalent_wavevectors": 4, "frequency_cm-1": 22, "speed_km_per_s": 2.4, "lifetime_ps": 100, "percent_of_heat": 2.6}, {"branch": 3, "at": "q = (0, 1/7, 0)", "equivalent_wavevectors": 2, "frequency_cm-1": 28, "speed_km_per_s": 4.4, "lifetime_ps": 50, "percent_of_heat": 2.6}, {"branch": 1, "at": "q = (0, 0, 1/5)", "equivalent_wavevectors": 2, "frequency_cm-1": 15, "speed_km_per_s": 2.4, "lifetime_ps": 160, "percent_of_heat": 2.5}], "heat_capacity_weighted_anharmonic_linewidth_percent_of_frequency": 2.4, "cubic_forces_at_classical_thermal_displacements_percent_of_harmonic": 21, "four_phonon_percent_of_heat_carrying_phonons_scattering": 7, "tunnelling_percent_of_conductivity": 6}, "structure": {"cell": {"a": 7.717, "b": 7.732, "c": 10.929}, "sites": [["Cu", "4e", 0, 0.25, 0.6205], ["Sc", "4a", 0, 0, 0], ["Zr", "4c", 0.25, 0.25, 0.25], ["Se", "8h", 0, 0.0046, 0.2488], ["Se", "8i", 0.2437, 0.25, 0.0044]], "relaxed_in": "r²SCAN", "starting_structure": "a calculated one from the Alexandria database"}, "ground_state": {"method": "r²SCAN", "program": "dft", "energy_above_hull_meV_per_atom": 0, "magnetic_order": "none"}, "notes_on_the_results": {"notes": ["The conductivity would be 7% higher without four-phonon scattering, and unchanged in the relaxation-time approximation.", "Our own correction for the longest sound waves, which phono3py's mesh samples poorly, gives 16% of the conductivity.", "The grains' walls are taken to scatter every phonon. The conductivity in grains includes 0.24 W/(m K) of tunnelling, which was calculated again with the walls' scattering added to the modes' widths. The values by axis within one grain include tunnelling.", "Tunnelling isn't calculated again for the mean values without four-phonon scattering and with one isotope of each element, but is held at 0.24 W/(m K).", "By the fitted force constants, the lowest optical mode at Γ is 66 cm⁻¹, with 49% of its kinetic energy on Se (41% on Se2) and 42% on Zr; and the lowest mode of the waves that double the cell, at q = (0, 1/2, 1/2), is 42 cm⁻¹, moving the atoms mostly along a, with 56% of its kinetic energy on Se (39% on Se1 and 17% on Se2) and 32% on Zr. A mode can be low because its atoms are heavy, so these shares needn't show which atom is held most loosely.", "A separate calculation of its harmonic spectrum, by frozen waves, found no imaginary mode at its own wavevectors."]}, "run_times": {"this_property": ["Drawing of randomly displaced supercells: 2 s on 4 vCPUs (AMD EPYC).", "r²SCAN single point, 104 runs: from 21 s (56 atoms, 16 k-points) to 3.0 min (70 atoms, 16 k-points) on 16 vCPUs, summing to 1.9 h.", "phono3py and FourPhonon, phonon Boltzmann transport with three-phonon scattering and randomly sampled four-phonon processes, after a fit of force constants to given forces (14 atoms, 490 three-phonon q-points): 4.0 min on 16 vCPUs (AMD EPYC).", "Together these used 31 vCPU-hours."]}}